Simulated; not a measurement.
{"formula": "Cs2BeTiS4", "space_group": "Fddd", "property": "spin–orbit splittings at the band edges", "method": {"name": "r²SCAN with spin–orbit coupling", "program": "dft", "known_error": "In our tests on 11 semiconductors with no atom heavier than tellurium, r²SCAN's split-off energies were typically 5% under the measured ones (in Carrier and Wei, arXiv:cond-mat/0403409), while its gaps are usually too narrow, and its spin splittings have had only one test against measurement (Sakano et al., arXiv:1205.3005)."}, "notes": ["The bands, and so the gap, were made self-consistent with spin–orbit coupling, with no atom moved.", "The crystal has an inversion, which with time reversal keeps every level twofold, so no band's spins are split.", "The remaining notes are on the crystal's structure and ground state.", "The gap in r²SCAN+rVV10 is typically 20 to 30% too narrow, by our tests."], "values": {"r²SCAN_gap_without_the_coupling_eV": 2.42, "r²SCAN_gap_with_the_coupling_eV": 2.42, "valence_top_at": "Γ", "conduction_bottom_at": "Γ", "valence_spin_splitting_meV": 0, "valence_spin_splitting_coefficient_α_eV_Å": 0, "conduction_spin_splitting_meV": 0, "conduction_spin_splitting_coefficient_α_eV_Å": 0}, "structure": {"origin_choice": 2, "cell": {"a": 5.495, "b": 13.768, "c": 24.595}, "sites": [["Cs", "16g", 0.125, 0.125, 0.4491], ["Be", "8a", 0.125, 0.125, 0.125], ["Ti", "8b", 0.125, 0.125, 0.625], ["S", "32h", 0.1111, 0.2869, 0.3258]], "relaxed_in": "r²SCAN+rVV10", "starting_structure": "a calculated one from the Alexandria database"}, "ground_state": {"method": "r²SCAN+rVV10", "program": "dft", "energy_above_hull_meV_per_atom": 7, "magnetic_order": "none"}, "notes_on_the_results": {"notes": ["Without the coupling, neither edge is a threefold level that lies clear of the other bands, so no split-off energy is given."]}, "run_times": {"this_property": ["r²SCAN single point, 2 runs (16 atoms): 10 s (20 k-points) and 26 s (80 k-points) on 4 vCPUs (Intel Xeon).", "r²SCAN single point with band energies (16 atoms, 20 k-points, bands at 63 k-points): 24 s on 16 vCPUs (Intel Xeon).", "r²SCAN single point with band energies (16 atoms, 20 k-points, bands at 5 k-points): 16 s on 4 vCPUs (Intel Xeon).", "r²SCAN+SOC single point with band energies (16 atoms, 20 k-points, with a search for the band edges over many further k-points): 31 s on 16 vCPUs (Intel Xeon).", "Together these used 18 vCPU-minutes."]}}